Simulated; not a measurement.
{"material": "amorphous SiO₂/largely crystalline HfO₂ with an oxide layer of 75% Dy and 25% Na", "family": "dipole layers between amorphous silica and largely crystalline hafnia", "design": {"dopant": "Na", "codopant": "Dy", "share": 75}, "added_cations_1e14_per_cm2": {"Dy": 5.44, "Na": 1.81}, "method": "Learned potentials made this structure. NEP89 quenched the two films, and PET-MAD relaxed them, and then, with every mass set to 25 u, melted the middle of the stack at 5000 K, held it at 3200 K for 4.5 ps, cooled it to 1400 K in 9 ps and then to 100 K, and relaxed it. r²SCAN in our DFT code at 500 eV (PAW, Γ point, dipole correction) then relaxed it for up to 12 steps, towards 0.12 eV/Å. Atoms tagged 0 stayed where the potentials put them, and those tagged 2 moved as one body. The undoped stacks' and crystalline oxides' values were calculated beforehand in our DFT code, with the same PAW files. A threshold shift is the vacuum step of a blank, which is the same stack with a layer of HfO₂, less this stack's. The learned potential is poor for open 4f shells, so it melted Y in place of Dy, and only the DFT relaxation tells the two apart. There Dy is trivalent, with its 4f electrons held in the core, so their levels are left out of the gap.", "check_against_measurements": "This method missed its check: for six elements, differences between mean shifts were 0.32 V off, where 0.25 was allowed and predicting no change gives 0.44. That supports a large change's direction, and not its size. The other quantities are unchecked. Measured with Dy alone, in other stacks: about −0.25 V from a 1 nm cap, of which an unknown share reached the interface (Van Elshocht et al., Journal of Vacuum Science and Technology B 27, 209, 2009). No measured shift was compared for Na.", "limits": "There is no silicon channel, gate metal or fixed charge, and the layer was put at the interface by hand. The potentials have no explicit long-range electrostatics. PET-MAD's energies favour large dipoles more than r²SCAN's do, so it probably exaggerates differences between layers. The slab's free faces can set its gap. The melt's height is fixed by an assumed volume for each oxide, which the added thickness mostly repeats.", "note": "This is one small glass. Its step scatters from glass to glass by 0.6 to 1.2 V, depending on the layer, so only the mean of many is a prediction. A state's shares are as our DFT code divides it among the atoms, and another division would give other shares.", "caution": "Some of these results are doubtful; see the notes after them.", "zero_of_the_shifts": "The blank only adds HfO₂ to HfO₂, which should shift nothing, yet its vacuum step lies 0.26 ± 0.05 V from that of the stack with no layer, for an unknown cause. So the zero of these shifts is unsure by about that much, and those from the blank were mostly more negative than the measured ones.", "threshold_shift_of_all_cells_V": {"mean": -0.84, "standard_error": 0.089, "cells": 127, "mean_from_the_stack_with_no_layer": -0.579}, "r2SCAN": {"vacuum_step_hafnia_less_silica_eV": -1.936, "slab_gap_eV": 3.296, "highest_filled_state_shares": {"O": 0.93, "Si": 0.03, "Hf": 0.0, "Dy": 0.03, "Na": 0.01}, "lowest_empty_state_shares": {"O": 0.39, "Si": 0.0, "Hf": 0.6, "Dy": 0.01, "Na": 0.0}, "threshold_shift_V": 1.14, "largest_force_left_eV_per_angstrom": 0.105, "dopants": {"Dy": {"effective_coordination_number": 5.23, "oxygen_bond_angstrom": 2.248, "share_of_its_oxygens_on_Si": 0.35, "share_of_its_oxygens_on_Hf": 0.7}, "Na": {"effective_coordination_number": 4.36, "oxygen_bond_angstrom": 2.445, "share_of_its_oxygens_on_Si": 0.91, "share_of_its_oxygens_on_Hf": 0.18}}, "Si_O_Si_bridges": 43, "oxygens_on_one_Si": 10, "O_O_bonds": 0}, "structure_from_the_learned_potentials": {"cell_angstrom": [10.5, 10.5, 29.0], "elements": "O Si O O Si O O O Si O O O Si Si O O Si O O Si Si Si O O O O O O O Si Si O O Si O Si Si O Si O O O O O O O Si O O Si O Si O Si O Si O O O Si O O O Si O O Si Si O O O O O O Hf O O Hf O Hf O Hf O O Hf O O O O O O Hf O O Hf Hf O O Hf O Hf O O O O O O Hf Hf Hf O Hf O Hf Hf O Hf O O O O Hf O O O Hf Hf O O Hf O O O Hf O O Hf O O O Hf O O O Dy O O O O Na O O Dy Na O Dy Dy O O O Dy Dy", "tags": "111010011110011110000000011011011100110100001000111110100110100100001011222122221211212122112121111122112111112221121122112212211222121112221221111111111111111111", "positions_angstrom": [[1.789, 6.664, 10.701], [6.254, 8.894, 14.054], [6.035, 6.262, 9.158], [5.727, 4.44, 7.443], [4.169, 7.835, 11.94], [9.86, 3.636, 6.043], [4.069, 10.345, 7.781], [8.441, 8.414, 11.077], [0.524, 0.411, 13.249], [6.608, 3.934, 9.902], [4.122, 6.376, 12.619], [3.89, 1.062, 5.439], [5.192, 7.603, 6.227], [7.371, 0.547, 9.4], [0.895, 4.52, 9.794], [3.343, 5.588, 9.107], [1.726, 5.816, 9.309], [2.062, 2.992, 5.792], [9.553, 6.292, 6.201], [6.739, 4.906, 8.6], [4.602, 10.347, 6.236], [10.162, 10.208, 6.669], [0.714, 2.523, 7.979], [4.682, 3.587, 5.355], [3.867, 2.398, 7.698], [7.69, 9.186, 13.341], [2.516, 2.956, 11.953], [0.279, 1.008, 5.871], [8.608, 1.645, 9.175], [9.555, 7.786, 10.115], [3.622, 2.554, 6.078], [0.46, 7.758, 12.976], [2.726, 8.571, 12.115], [8.314, 9.776, 11.963], [6.201, 0.14, 6.404], [4.479, 6.776, 9.071], [1.327, 7.937, 11.618], [0.666, 1.673, 10.354], [4.22, 1.172, 8.723], [3.279, 1.225, 10.036], [7.399, 4.626, 5.467], [4.439, 8.884, 5.529], [8.222, 4.952, 7.914], [5.248, 6.187, 5.432], [5.848, 1.151, 9.127], [1.017, 6.368, 7.908], [5.783, 4.693, 5.85], [9.318, 7.638, 8.536], [9.627, 6.269, 10.648], [10.228, 4.773, 10.928], [1.782, 0.435, 12.223], [2.112, 1.631, 11.144], [9.67, 0.014, 12.447], [8.778, 4.847, 6.367], [5.168, 8.785, 12.829], [7.301, 9.563, 6.906], [8.658, 9.953, 6.128], [0.129, 4.74, 12.457], [0.393, 8.663, 10.479], [10.303, 7.266, 7.292], [7.135, 2.632, 12.271], [10.142, 0.188, 8.223], [4.367, 7.405, 7.597], [7.537, 3.814, 11.269], [7.586, 9.566, 8.509], [0.325, 8.695, 6.638], [10.347, 1.604, 8.99], [0.586, 2.57, 6.363], [9.048, 3.729, 10.648], [6.732, 8.081, 6.504], [7.41, 0.17, 10.982], [4.406, 7.798, 10.321], [8.734, 9.369, 21.631], [5.234, 6.646, 21.83], [1.735, 8.12, 23.216], [6.179, 2.358, 15.446], [3.476, 1.724, 23.64], [10.481, 0.284, 22.11], [5.227, 4.117, 21.633], [10.481, 5.533, 22.117], [9.833, 7.587, 16.463], [5.236, 8.12, 23.22], [5.557, 4.584, 17.765], [6.991, 0.053, 19.97], [6.982, 0.282, 22.117], [5.426, 2.134, 17.901], [6.98, 1.722, 23.645], [9.991, 2.755, 19.108], [10.484, 9.415, 23.583], [1.732, 6.646, 21.828], [5.726, 4.945, 15.168], [6.46, 0.753, 16.628], [1.731, 1.396, 21.824], [6.913, 5.181, 20.027], [8.728, 2.869, 23.221], [1.786, 4.279, 19.477], [7.024, 7.998, 18.547], [3.218, 5.568, 19.83], [3.635, 1.188, 18.242], [0.006, 5.32, 20.061], [1.728, 2.868, 23.217], [6.987, 9.416, 23.593], [0.33, 3.375, 16.037], [8.811, 5.637, 18.022], [3.484, 6.976, 23.64], [3.16, 1.991, 16.403], [3.478, 0.222, 20.031], [5.592, 9.092, 19.393], [8.711, 1.122, 19.313], [0.711, 7.919, 15.035], [10.481, 1.721, 23.641], [3.482, 5.533, 22.115], [8.733, 6.646, 21.829], [2.858, 6.923, 17.984], [1.761, 9.556, 19.54], [8.731, 1.399, 21.828], [10.196, 5.189, 16.364], [3.378, 2.954, 19.254], [3.486, 9.418, 23.591], [10.485, 6.974, 23.644], [5.097, 10.185, 17.79], [8.766, 4.316, 19.568], [5.239, 9.367, 21.635], [5.232, 1.395, 21.831], [7.396, 2.725, 19.529], [8.735, 8.12, 23.218], [6.981, 5.531, 22.118], [10.365, 10.476, 19.911], [3.603, 8.34, 19.234], [3.481, 0.282, 22.114], [6.972, 4.164, 23.594], [1.738, 9.367, 21.63], [2.388, 7.711, 16.034], [5.228, 2.87, 23.219], [4.545, 6.744, 17.04], [1.52, 5.289, 17.775], [5.573, 3.658, 19.475], [8.723, 4.119, 21.636], [6.986, 6.972, 23.645], [1.729, 4.117, 21.634], [4.691, 3.516, 16.201], [10.474, 4.164, 23.59], [3.477, 4.167, 23.591], [8.447, 5.13, 15.443], [4.087, 6.445, 14.826], [6.22, 7.523, 14.902], [7.38, 5.106, 12.258], [1.818, 0.256, 17.915], [0.763, 5.885, 14.869], [8.818, 6.668, 12.883], [0.506, 1.865, 13.963], [0.74, 9.996, 14.631], [1.035, 1.373, 16.103], [4.315, 4.308, 11.295], [6.058, 10.11, 15.099], [6.739, 6.273, 16.743], [1.478, 3.869, 13.799], [1.013, 7.932, 18.754], [3.253, 4.411, 15.087], [8.311, 0.66, 17.429], [7.288, 3.866, 14.078], [9.325, 7.689, 18.589]]}, "structure_after_r2SCAN": {"cell_angstrom": [10.5, 10.5, 29.0], "elements": "O Si O O Si O O O Si O O O Si Si O O Si O O Si Si Si O O O O O O O Si Si O O Si O Si Si O Si O O O O O O O Si O O Si O Si O Si O Si O O O Si O O O Si O O Si Si O O O O O O Hf O O Hf O Hf O Hf O O Hf O O O O O O Hf O O Hf Hf O O Hf O Hf O O O O O O Hf Hf Hf O Hf O Hf Hf O Hf O O O O Hf O O O Hf Hf O O Hf O O O Hf O O Hf O O O Hf O O O Dy O O O O Na O O Dy Na O Dy Dy O O O Dy Dy", "tags": "111010011110011110000000011011011100110100001000111110100110100100001011222122221211212122112121111122112111112221121122112212211222121112221221111111111111111111", "positions_angstrom": [[1.797, 6.661, 10.66], [6.232, 8.789, 13.958], [6.03, 6.25, 9.19], [5.727, 4.44, 7.443], [4.142, 7.788, 11.866], [9.86, 3.636, 6.043], [4.069, 10.345, 7.781], [8.417, 8.339, 11.052], [0.486, 0.343, 13.161], [6.6, 3.885, 9.855], [4.124, 6.299, 12.465], [3.89, 1.062, 5.439], [5.192, 7.603, 6.227], [7.354, 0.53, 9.399], [0.947, 4.492, 9.767], [3.362, 5.571, 9.097], [1.747, 5.802, 9.28], [2.062, 2.992, 5.792], [9.553, 6.292, 6.201], [6.739, 4.906, 8.6], [4.602, 10.347, 6.236], [10.162, 10.208, 6.669], [0.714, 2.523, 7.979], [4.682, 3.587, 5.355], [3.867, 2.398, 7.698], [7.687, 9.115, 13.313], [2.534, 2.894, 11.958], [0.279, 1.008, 5.871], [8.602, 1.615, 9.195], [9.56, 7.757, 10.104], [3.622, 2.554, 6.078], [0.402, 7.711, 12.903], [2.702, 8.499, 12.145], [8.277, 9.704, 11.918], [6.201, 0.14, 6.404], [4.479, 6.776, 9.071], [1.31, 7.909, 11.581], [0.659, 1.676, 10.358], [4.22, 1.172, 8.723], [3.27, 1.198, 10.026], [7.399, 4.626, 5.467], [4.439, 8.884, 5.529], [8.222, 4.952, 7.914], [5.248, 6.187, 5.432], [5.838, 1.15, 9.132], [1.017, 6.368, 7.908], [5.783, 4.693, 5.85], [9.318, 7.638, 8.536], [9.662, 6.237, 10.609], [10.248, 4.736, 10.862], [1.772, 0.368, 12.173], [2.109, 1.593, 11.126], [9.642, -0.057, 12.361], [8.778, 4.847, 6.367], [5.169, 8.711, 12.729], [7.301, 9.563, 6.906], [8.658, 9.953, 6.128], [0.118, 4.662, 12.393], [0.388, 8.655, 10.453], [10.303, 7.266, 7.292], [7.225, 2.524, 12.153], [10.142, 0.188, 8.223], [4.367, 7.405, 7.597], [7.569, 3.74, 11.179], [7.586, 9.566, 8.509], [0.325, 8.695, 6.638], [10.347, 1.604, 8.99], [0.586, 2.57, 6.363], [9.066, 3.72, 10.521], [6.732, 8.081, 6.504], [7.353, 0.093, 10.966], [4.36, 7.854, 10.257], [8.65, 9.155, 21.396], [5.151, 6.432, 21.596], [1.652, 7.907, 22.981], [6.141, 2.232, 15.276], [3.393, 1.511, 23.405], [10.398, 0.07, 21.875], [5.144, 3.903, 21.399], [10.398, 5.319, 21.882], [9.769, 7.536, 16.342], [5.153, 7.906, 22.986], [5.517, 4.428, 17.554], [6.915, -0.126, 19.741], [6.899, 0.068, 21.882], [5.322, 1.989, 17.689], [6.897, 1.508, 23.41], [9.909, 2.568, 18.847], [10.401, 9.202, 23.348], [1.649, 6.432, 21.593], [5.672, 4.812, 14.974], [6.408, 0.644, 16.459], [1.648, 1.183, 21.589], [6.839, 4.996, 19.803], [8.645, 2.655, 22.986], [1.723, 4.115, 19.252], [6.934, 7.846, 18.331], [3.161, 5.384, 19.63], [3.538, 1.029, 18.002], [-0.071, 5.111, 19.838], [1.645, 2.654, 22.982], [6.904, 9.202, 23.358], [0.186, 3.3, 15.895], [8.738, 5.533, 17.857], [3.401, 6.762, 23.405], [3.011, 1.909, 16.218], [3.394, 0.063, 19.799], [5.499, 8.932, 19.16], [8.639, 0.95, 19.1], [0.668, 7.851, 14.941], [10.398, 1.507, 23.406], [3.399, 5.319, 21.88], [8.65, 6.433, 21.594], [2.8, 6.767, 17.788], [1.685, 9.385, 19.311], [8.648, 1.185, 21.593], [10.124, 5.125, 16.215], [3.299, 2.787, 19.04], [3.403, 9.204, 23.357], [10.402, 6.76, 23.41], [5.022, 10.052, 17.584], [8.685, 4.134, 19.338], [5.156, 9.153, 21.4], [5.149, 1.181, 21.596], [7.314, 2.541, 19.286], [8.652, 7.906, 22.983], [6.898, 5.318, 21.884], [10.277, 10.283, 19.689], [3.521, 8.189, 19.026], [3.398, 0.069, 21.879], [6.889, 3.95, 23.36], [1.655, 9.154, 21.396], [2.362, 7.622, 15.89], [5.145, 2.656, 22.985], [4.496, 6.579, 16.885], [1.459, 5.145, 17.576], [5.489, 3.482, 19.247], [8.64, 3.905, 21.402], [6.903, 6.758, 23.411], [1.646, 3.903, 21.399], [4.626, 3.401, 15.998], [10.391, 3.95, 23.356], [3.394, 3.954, 23.357], [8.382, 5.096, 15.282], [4.071, 6.363, 14.669], [6.19, 7.412, 14.787], [7.382, 5.012, 12.184], [1.728, 0.08, 17.698], [0.713, 5.824, 14.754], [8.782, 6.579, 12.838], [0.41, 1.795, 13.863], [0.691, 9.935, 14.545], [0.869, 1.28, 16.003], [4.299, 4.272, 11.222], [5.952, 10.002, 14.974], [6.696, 6.136, 16.588], [1.437, 3.77, 13.743], [0.939, 7.745, 18.582], [3.195, 4.375, 14.969], [8.271, 0.512, 17.21], [7.287, 3.738, 13.97], [9.237, 7.586, 18.44]]}, "notes_on_the_results": {"known_limit": "Where our DFT code holds a lanthanide's 4f shell in the core, it uses pslibrary's PAW files with an added f projector. That projector was set by agreement with VASP, so a repeat in VASP isn't wholly independent. "}, "run_times": ["melt and quench of 2 cells with the learned potential PET-MAD, 64 runs (162 atoms): 2,286 to 7,151 s each on 4 vCPUs (AMD EPYC, Intel Xeon).", "r²SCAN relaxation in our DFT code, 127 runs (162 atoms): 120 to 1,140 s each on 16 vCPUs (AMD EPYC, Intel Xeon).", "HSE06 single point in our DFT code, 4 runs (162 atoms): 818 to 1,476 s each on 16 vCPUs (Intel Xeon)."]}